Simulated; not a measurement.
{"material": "amorphous SiO₂/largely crystalline HfO₂ with an oxide layer of 75% Lu and 25% Gd", "family": "dipole layers between amorphous silica and largely crystalline hafnia", "design": {"dopant": "Lu", "codopant": "Gd", "share": 25}, "added_cations_1e14_per_cm2": {"Gd": 1.81, "Lu": 5.44}, "method": "Learned potentials made this structure. NEP89 quenched the two films, and PET-MAD relaxed them, and then, with every mass set to 25 u, melted the middle of the stack at 5000 K, held it at 3200 K for 4.5 ps, cooled it to 1400 K in 9 ps and then to 100 K, and relaxed it. r²SCAN in VASP at 420 eV (PAW, Γ point, dipole correction) then relaxed it for up to 12 steps, towards 0.12 eV/Å. Atoms tagged 0 stayed where the potentials put them, and those tagged 2 moved as one body. A threshold shift is the vacuum step of a blank, which is the same stack with a layer of HfO₂, less this stack's. The learned potential is poor for open 4f shells, so it melted Y in place of Gd, and only the DFT relaxation tells the two apart. There Gd is trivalent, with its 4f electrons held in the core, so their levels are left out of the gap. Our DFT code has no PAW file of Eu, Gd or Yb with 4f in the core, so VASP calculated these cells. The undoped ones are our DFT code's.", "check_against_measurements": "This method missed its check: for six elements, differences between mean shifts were 0.32 V off, where 0.25 was allowed and predicting no change gives 0.44. That supports a large change's direction, and not its size. The other quantities are unchecked. Measured with Gd alone, in other stacks: about −0.35 V from a cap of unknown dose, though +0.11 V without the gate's silicon overlayer (Caraveo-Frescas et al., Applied Physics Letters, 2012). No measured shift was compared for Lu.", "limits": "There is no silicon channel, gate metal or fixed charge, and the layer was put at the interface by hand. The potentials have no explicit long-range electrostatics. PET-MAD's energies favour large dipoles more than r²SCAN's do, so it probably exaggerates differences between layers. The slab's free faces can set its gap. The melt's height is fixed by an assumed volume for each oxide, which the added thickness mostly repeats.", "note": "This is one small glass. Its step scatters from glass to glass by 0.6 to 1.2 V, depending on the layer, so only the mean of many is a prediction. A state's shares are of its weight inside VASP's PAW spheres, and another division would give other shares.", "zero_of_the_shifts": "The blank only adds HfO₂ to HfO₂, which should shift nothing, yet its vacuum step lies 0.26 ± 0.05 V from that of the stack with no layer, for an unknown cause. So the zero of these shifts is unsure by about that much, and those from the blank were mostly more negative than the measured ones.", "threshold_shift_of_all_cells_V": {"mean": -0.373, "standard_error": 0.072, "cells": 128, "mean_from_the_stack_with_no_layer": -0.108}, "r2SCAN": {"vacuum_step_hafnia_less_silica_eV": -0.456, "slab_gap_eV": 4.211, "highest_filled_state_shares": {"O": 0.93, "Si": 0.0, "Hf": 0.06, "Lu": 0.01, "Gd": 0.0}, "lowest_empty_state_shares": {"O": 0.27, "Si": 0.0, "Hf": 0.57, "Lu": 0.08, "Gd": 0.07}, "threshold_shift_V": -0.598, "largest_force_left_eV_per_angstrom": 0.12, "dopants": {"Gd": {"effective_coordination_number": 5.58, "oxygen_bond_angstrom": 2.297, "share_of_its_oxygens_on_Si": 0.15, "share_of_its_oxygens_on_Hf": 0.85}, "Lu": {"effective_coordination_number": 4.74, "oxygen_bond_angstrom": 2.164, "share_of_its_oxygens_on_Si": 0.32, "share_of_its_oxygens_on_Hf": 0.8}}, "Si_O_Si_bridges": 43, "oxygens_on_one_Si": 10, "O_O_bonds": 0}, "structure_from_the_learned_potentials": {"cell_angstrom": [10.5, 10.5, 29.0], "elements": "O Si O O O Si Si Si Si O O Si O O Si O O Si O O O Si O O O O O Si Si Si O O O O O Si O Si O Si O O O Si Si O O O Si Si O O Si O Si O O O O O O Si O O Si O O O O O O Si Hf O O Hf O Hf O Hf O O Hf O Hf O O O O O Hf Hf Hf O O Hf O O O Hf O Hf O Hf O O O O Hf Hf Hf Hf O Hf O O O Hf O O O O O Hf O Hf O O O O Hf O O O O Hf O O O O O Hf O O O Lu O O Lu Gd O O O O Gd O Lu O O Lu O O Lu Lu", "tags": "00010110100001111010110111100011010001011100000110011110100001100101011122221121112222111111222122112222111122111222211221212211111221112122221111111111111111111111", "positions_angstrom": [[9.705, 2.914, 5.155], [5.353, 4.503, 6.566], [2.316, 9.972, 5.68], [7.359, 3.557, 10.69], [0.91, 6.389, 7.496], [7.552, 6.089, 14.157], [5.808, 9.336, 10.855], [0.956, 6.766, 5.897], [1.468, 7.064, 11.7], [6.154, 0.969, 7.762], [7.594, 1.298, 5.593], [10.492, 2.656, 8.306], [0.578, 3.699, 7.21], [6.615, 8.701, 9.579], [1.939, 4.727, 13.665], [1.529, 6.88, 10.075], [2.46, 10.158, 9.981], [9.18, 1.547, 5.932], [5.391, 0.274, 10.192], [6.654, 5.392, 6.187], [2.624, 4.673, 9.061], [3.128, 9.522, 11.346], [1.204, 1.643, 8.684], [0.276, 0.878, 12.59], [8.747, 1.414, 10.992], [5.582, 2.182, 14.096], [3.418, 4.69, 14.355], [7.882, 5.614, 7.192], [3.874, 9.891, 6.217], [2.011, 6.292, 8.682], [10.459, 7.063, 12.221], [6.575, 6.144, 10.007], [5.508, 2.968, 6.049], [6.093, 5.527, 13.633], [10.183, 0.298, 5.582], [0.75, 9.684, 6.145], [4.953, 0.424, 5.514], [7.478, 7.362, 9.418], [9.308, 1.839, 7.53], [3.981, 3.74, 9.214], [10.43, 10.219, 10.098], [5.029, 4.097, 10.432], [0.666, 5.363, 5.073], [6.073, 1.426, 6.196], [3.725, 6.947, 6.379], [9.153, 5.271, 6.348], [5.13, 4.514, 8.187], [2.213, 5.893, 12.521], [8.919, 3.024, 10.789], [10.303, 4.247, 5.889], [4.221, 5.457, 5.922], [9.913, 3.392, 9.592], [1.162, 0.056, 9.103], [9.216, 9.439, 12.274], [6.484, 4.562, 9.645], [3.804, 10.355, 7.781], [6.505, 9.567, 12.241], [2.442, 7.147, 5.443], [4.506, 8.368, 6.142], [0.769, 9.697, 7.779], [0.193, 8.203, 5.68], [9.064, 7.81, 11.969], [4.374, 8.556, 10.942], [7.91, 7.113, 7.843], [4.909, 0.551, 8.73], [2.046, 8.524, 12.021], [7.689, 4.542, 8.413], [4.08, 2.149, 8.907], [3.37, 6.848, 7.975], [3.603, 0.186, 12.339], [8.742, 7.553, 10.409], [9.807, 0.268, 11.462], [0.824, 6.564, 23.488], [0.816, 2.561, 21.92], [0.824, 5.087, 22.104], [4.322, 1.31, 23.5], [10.018, 8.976, 15.908], [0.905, 3.516, 19.532], [2.574, 5.413, 23.92], [7.656, 2.975, 19.674], [0.972, 1.517, 18.826], [4.701, 0.127, 16.001], [6.072, 3.973, 22.394], [6.074, 0.161, 23.927], [0.821, 1.306, 23.5], [7.82, 10.34, 22.106], [4.587, 3.204, 17.866], [9.006, 7.303, 18.463], [0.035, 1.925, 15.377], [7.612, 9.82, 15.218], [4.36, 7.785, 19.721], [1.427, 1.978, 16.752], [7.823, 6.562, 23.491], [4.319, 7.81, 21.912], [0.822, 10.342, 22.099], [9.962, 3.4, 13.96], [2.571, 2.603, 23.874], [7.818, 2.563, 21.914], [1.901, 9.986, 14.531], [8.339, 8.388, 16.513], [6.075, 7.852, 23.868], [7.822, 1.311, 23.498], [4.323, 10.338, 22.111], [2.572, 3.971, 22.398], [0.806, 5.612, 19.299], [5.892, 9.215, 20.235], [2.612, 8.862, 20.35], [3.752, 6.125, 18.802], [6.072, 9.224, 22.396], [9.572, 9.227, 22.384], [7.662, 8.285, 19.696], [0.201, 7.463, 19.642], [6.249, 6.881, 19.319], [4.323, 6.557, 23.495], [2.566, 7.855, 23.865], [9.565, 2.607, 23.876], [7.818, 7.812, 21.906], [2.093, 10.178, 18.904], [2.062, 0.055, 16.995], [9.574, 5.418, 23.918], [4.322, 5.086, 22.105], [2.881, 7.135, 15.852], [9.573, 7.858, 23.855], [3.164, 9.219, 15.787], [4.319, 2.559, 21.915], [2.571, 9.224, 22.39], [7.458, 6.859, 15.563], [3.678, 0.815, 19.255], [5.995, 3.974, 20.253], [7.55, 3.929, 18.046], [4.486, 6.426, 14.759], [9.574, 0.163, 23.916], [6.073, 5.411, 23.919], [9.525, 9.03, 20.305], [8.432, 2.011, 13.834], [4.44, 2.565, 19.751], [2.568, 0.161, 23.919], [3.934, 8.926, 18.075], [7.822, 5.09, 22.103], [0.825, 7.812, 21.902], [6.069, 2.604, 23.869], [9.571, 3.975, 22.399], [1.3, 8.147, 18.241], [5.13, 5.333, 16.222], [1.478, 3.831, 17.566], [2.231, 1.251, 13.482], [9.404, 3.798, 12.084], [8.343, 4.671, 14.3], [2.094, 6.03, 17.54], [5.504, 10.487, 18.043], [7.407, 9.389, 18.018], [9.532, 3.617, 20.241], [8.077, 7.141, 13.032], [2.733, 3.641, 20.271], [9.609, 0.036, 14.497], [2.793, 2.22, 15.383], [5.801, 5.123, 18.204], [6.324, 1.524, 19.388], [4.699, 8.431, 14.527], [4.576, 3.201, 15.666], [0.698, 4.962, 14.683], [1.473, 3.296, 13.04], [5.86, 10.347, 14.13], [6.959, 3.343, 13.084]]}, "structure_after_r2SCAN": {"cell_angstrom": [10.5, 10.5, 29.0], "elements": "O Si O O O Si Si Si Si O O Si O O Si O O Si O O O Si O O O O O Si Si Si O O O O O Si O Si O Si O O O Si Si O O O Si Si O O Si O Si O O O O O O Si O O Si O O O O O O Si Hf O O Hf O Hf O Hf O O Hf O Hf O O O O O Hf Hf Hf O O Hf O O O Hf O Hf O Hf O O O O Hf Hf Hf Hf O Hf O O O Hf O O O O O Hf O Hf O O O O Hf O O O O Hf O O O O O Hf O O O Lu O O Lu Gd O O O O Gd O Lu O O Lu O O Lu Lu", "tags": "00010110100001111010110111100011010001011100000110011110100001100101011122221121112222111111222122112222111122111222211221212211111221112122221111111111111111111111", "positions_angstrom": [[9.705, 2.914, 5.155], [5.353, 4.503, 6.566], [2.316, 9.972, 5.68], [7.389, 3.615, 10.741], [0.91, 6.389, 7.496], [7.482, 6.108, 14.148], [5.803, 9.382, 10.917], [0.956, 6.766, 5.897], [1.452, 7.053, 11.707], [6.154, 0.969, 7.762], [7.594, 1.298, 5.593], [10.492, 2.656, 8.306], [0.578, 3.699, 7.21], [6.652, 8.728, 9.671], [1.895, 4.747, 13.699], [1.526, 6.865, 10.08], [2.449, 10.143, 9.979], [9.18, 1.547, 5.932], [5.381, 0.293, 10.199], [6.654, 5.392, 6.187], [2.63, 4.672, 9.06], [3.098, 9.539, 11.37], [1.204, 1.643, 8.684], [0.25, 0.865, 12.609], [8.722, 1.424, 11.025], [5.525, 2.224, 14.219], [3.354, 4.74, 14.43], [7.882, 5.614, 7.192], [3.874, 9.891, 6.217], [2.011, 6.292, 8.682], [10.447, 7.066, 12.243], [6.564, 6.165, 9.991], [5.508, 2.968, 6.049], [5.994, 5.57, 13.701], [10.183, 0.298, 5.582], [0.75, 9.684, 6.145], [4.953, 0.424, 5.514], [7.486, 7.378, 9.424], [9.308, 1.839, 7.53], [3.99, 3.74, 9.209], [10.41, 10.246, 10.107], [5.047, 4.083, 10.427], [0.666, 5.363, 5.073], [6.073, 1.426, 6.196], [3.725, 6.947, 6.379], [9.153, 5.271, 6.348], [5.13, 4.514, 8.187], [2.188, 5.876, 12.527], [8.933, 3.032, 10.831], [10.303, 4.247, 5.889], [4.221, 5.457, 5.922], [9.892, 3.374, 9.591], [1.148, 0.055, 9.112], [9.166, 9.42, 12.256], [6.507, 4.575, 9.673], [3.804, 10.355, 7.781], [6.437, 9.674, 12.326], [2.442, 7.147, 5.443], [4.506, 8.368, 6.142], [0.769, 9.697, 7.779], [0.193, 8.203, 5.68], [9.048, 7.787, 11.96], [4.373, 8.596, 10.986], [7.91, 7.113, 7.843], [4.909, 0.551, 8.73], [2.036, 8.511, 12.025], [7.689, 4.542, 8.413], [4.079, 2.147, 8.9], [3.37, 6.848, 7.975], [3.515, 0.219, 12.374], [8.775, 7.512, 10.389], [9.776, 0.263, 11.484], [0.512, 6.603, 23.527], [0.504, 2.601, 21.959], [0.512, 5.126, 22.143], [4.01, 1.349, 23.539], [9.897, 9.013, 16.07], [0.62, 3.619, 19.543], [2.262, 5.453, 23.959], [7.356, 3.059, 19.744], [0.777, 1.609, 18.824], [4.569, 0.152, 16.041], [5.759, 4.012, 22.433], [5.762, 0.201, 23.966], [0.508, 1.346, 23.539], [7.508, 10.38, 22.145], [4.234, 3.257, 17.928], [8.796, 7.355, 18.528], [-0.019, 1.965, 15.397], [7.515, 9.843, 15.294], [4.079, 7.845, 19.777], [1.34, 2.094, 16.788], [7.51, 6.602, 23.53], [4.007, 7.85, 21.952], [0.51, 10.381, 22.138], [9.913, 3.436, 13.988], [2.259, 2.643, 23.913], [7.505, 2.603, 21.953], [1.8, 9.995, 14.586], [8.212, 8.405, 16.617], [5.762, 7.892, 23.907], [7.509, 1.351, 23.537], [4.011, 10.377, 22.15], [2.26, 4.011, 22.437], [0.562, 5.717, 19.353], [5.622, 9.235, 20.275], [2.255, 8.878, 20.368], [3.465, 6.216, 18.812], [5.76, 9.264, 22.435], [9.259, 9.267, 22.423], [7.408, 8.268, 19.743], [0.032, 7.574, 19.721], [5.953, 6.901, 19.409], [4.011, 6.597, 23.534], [2.254, 7.895, 23.904], [9.252, 2.647, 23.915], [7.506, 7.852, 21.944], [1.842, 10.245, 18.904], [1.96, 0.165, 17.019], [9.261, 5.458, 23.957], [4.009, 5.126, 22.144], [2.791, 7.168, 15.925], [9.26, 7.898, 23.894], [3.051, 9.247, 15.871], [4.007, 2.599, 21.954], [2.259, 9.263, 22.429], [7.469, 6.907, 15.537], [3.413, 0.838, 19.375], [5.671, 4.036, 20.315], [7.168, 3.96, 18.099], [4.406, 6.464, 14.847], [9.261, 0.203, 23.955], [5.76, 5.451, 23.958], [9.245, 9.058, 20.363], [8.377, 2.059, 13.842], [4.132, 2.604, 19.822], [2.255, 0.201, 23.958], [3.686, 8.98, 18.125], [7.51, 5.13, 22.142], [0.512, 7.852, 21.941], [5.757, 2.644, 23.908], [9.258, 4.014, 22.438], [1.06, 8.218, 18.233], [5.062, 5.373, 16.292], [1.199, 3.944, 17.595], [2.158, 1.251, 13.551], [9.504, 3.794, 12.091], [8.27, 4.68, 14.26], [1.814, 6.13, 17.555], [5.306, 10.534, 18.145], [7.178, 9.38, 18.079], [9.244, 3.681, 20.267], [8.008, 7.099, 12.961], [2.422, 3.688, 20.317], [9.561, 0.021, 14.563], [2.706, 2.295, 15.42], [5.446, 5.166, 18.329], [6.022, 1.62, 19.489], [4.621, 8.462, 14.625], [4.475, 3.265, 15.737], [0.631, 5.015, 14.685], [1.457, 3.294, 13.115], [5.771, 10.349, 14.254], [6.888, 3.317, 13.156]]}, "run_times": ["melt and quench of 2 cells with the learned potential PET-MAD, 64 runs (164 atoms): 4,223 to 5,994 s each on 4 vCPUs (AMD EPYC).", "r²SCAN relaxation in VASP, 128 runs (164 atoms): 2,207 to 19,687 s each on 16 vCPUs (AMD EPYC, Intel Xeon).", "HSE06 single point in VASP, 4 runs (164 atoms): 1,446 to 2,193 s each on 16 vCPUs (AMD EPYC)."]}